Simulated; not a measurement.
{"formula": "RhPdZnAl", "space_group": "P4mm", "property": "vacancy", "of": {"defect": "Al vacancy", "charge": 0}, "method": {"name": "r²SCAN supercell, relaxed in a fixed cell", "program": "dft", "known_error": "In 25 pure metals the vacancy's energy was 0.3 eV from the measured one on average and up to 1.1 eV off; no alloy or metallic compound was checked, and of magnetic compounds only two oxides, whose O vacancies were 0.3 and 0.9 eV too high."}, "notes": ["It is in a supercell of 64 atoms that repeats every 10.4 Å.", "In the compound the chemical potential of Al is at most its element's, and wherever it is lower, the vacancy costs less by as much."], "caution": "Some of these results are doubtful; see the notes after them.", "values": {"formation_energy_with_its_atom_put_in_its_element_eV": 2.47, "the_same_with_no_atom_moved_eV": 2.58, "element_as": "fcc Al (space group Fm-3m)", "change_of_net_moment_muB": 0.0}, "structure": {"cell": {"a": 3.022, "c": 5.955}, "sites": [["Rh", "1a", 0, 0, 0], ["Pd", "1a", 0, 0, 0.4887], ["Zn", "1b", 0.5, 0.5, 0.7481], ["Al", "1b", 0.5, 0.5, 0.2322]], "relaxed_in": "r²SCAN", "starting_structure": "a calculated one from the Alexandria database"}, "ground_state": {"method": "r²SCAN", "program": "dft", "energy_above_hull_meV_per_atom": 54, "magnetic_order": "none"}, "notes_on_the_results": {"notes": ["The energy with no atom moved is rough, since it adds the gain by relaxing as found on the relaxation's coarser k-points.", "Relaxing moves the nearest atoms: 4 Rh by 0.01 Å outwards; 4 Pd by 0.01 Å inwards; 1 Zn by 0.08 Å inwards; 4 Al by 0.06 Å inwards.", "The final run's finer k-points lowered the vacancy's energy by 0.08 eV, which is included. A learned potential (PET-OMat) gave DFT its first guess, and found no other low minimum by pushing the atoms around this vacancy."]}, "run_times": {"this_property": ["The learned potential PET-OMat, relaxations of a supercell with a vacancy (63 atoms, 1 defect position): 27 s on 16 vCPUs (AMD EPYC).", "r²SCAN relaxation in a fixed cell, 2 runs (3×3×3 k-mesh): 23 s (63 atoms, 3 steps) and 43 s (64 atoms, 4 steps) on 16 vCPUs.", "r²SCAN single point, 4 runs (63 atoms): from 18 s (3×3×3 k-mesh) to 62 s (192 k-points) on 16 vCPUs (AMD EPYC), summing to 2.7 min.", "r²SCAN single point, 2 runs (4 atoms): 5 s (432 k-points) and 27 s (3,072 k-points) on 4 vCPUs (Intel Xeon).", "Together these used 71 vCPU-minutes.", "Its runs, timed or not, include those on the perfect crystal, but not any shared ones behind its element's energy."]}}